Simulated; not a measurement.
{"series": "Permittivity and gap: anatase TiO₂, as a (001) film strained towards the lattice of CaRuO₃", "what_changes": "the share of the misfit", "about": "These values are gathered from the members' own records, and the series may have further members that aren't given here. A pair of members is compared in the methods that have both. The methods disagree on it if two put it in opposite orders, each by more than any stated margin, and it's otherwise too close to tell if one is within that margin. Signs are counted likewise. A percentage is null where the mean size is within the margin. Agreement between methods doesn't show that they're right.", "quantities": [{"quantity": "1000 over the static permittivity normal to the film", "methods_and_checks": ["DFT in VASP at 0 K, in small ordered cells, from structures that the learned potential PET-MAD proposed. Each functional has its own relaxations. A ferroelectric cell's permittivity is that of one frozen domain. So a dopant or strain that makes it more polar can lower it here, and yet raise it at room temperature, by bringing the Curie point nearer. No such permittivity has a check against measurements. Of the checks against measurements that bear on such cells, r²SCAN+rVV10 passed 1 and missed 3, as the members' records say."], "members": [{"member": "0%", "r²SCAN+rVV10": 36.0, "PBEsol": 33.8, "LDA": 36.5}, {"member": "50%", "r²SCAN+rVV10": 36.3, "PBEsol": 34.0, "LDA": 36.5}, {"member": "100%", "r²SCAN+rVV10": 36.7, "PBEsol": 34.4, "LDA": 36.8}], "agreement": {"margin": 0.5, "all methods": {"on_each_member's_sign": {"agree": 3, "disagree": 0}, "on_each_pair's_order": {"agree": 0, "disagree": 0, "too_close_to_tell": 3}}, "PBEsol against r²SCAN+rVV10": {"on_each_member's_sign": {"agree": 3, "disagree": 0}, "on_each_pair's_order": {"agree": 1, "disagree": 0, "too_close_to_tell": 2}, "mean_difference": -2.27, "mean_absolute_difference_as_percent_of_the_mean_size": 6.2, "mean_absolute_difference_in_changes_between_members_as_percent_of_their_mean_size": null}, "LDA against r²SCAN+rVV10": {"on_each_member's_sign": {"agree": 3, "disagree": 0}, "on_each_pair's_order": {"agree": 0, "disagree": 0, "too_close_to_tell": 3}, "mean_difference": 0.267, "mean_absolute_difference_as_percent_of_the_mean_size": 0.7, "mean_absolute_difference_in_changes_between_members_as_percent_of_their_mean_size": null}}}, {"quantity": "1000 over the mean static permittivity", "methods_and_checks": ["DFT in VASP at 0 K, in small ordered cells, from structures that the learned potential PET-MAD proposed. Each functional has its own relaxations. A ferroelectric cell's permittivity is that of one frozen domain. So a dopant or strain that makes it more polar can lower it here, and yet raise it at room temperature, by bringing the Curie point nearer. No such permittivity has a check against measurements. Of the checks against measurements that bear on such cells, r²SCAN+rVV10 passed 1 and missed 3, as the members' records say."], "members": [{"member": "0%", "r²SCAN+rVV10": 20.9, "PBEsol": 19.2, "LDA": 22.4}, {"member": "50%", "r²SCAN+rVV10": 18.8, "PBEsol": 17.2, "LDA": 20.9}, {"member": "100%", "r²SCAN+rVV10": 16.4, "PBEsol": 15.0, "LDA": 19.4}], "agreement": {"margin": 0.4, "all methods": {"on_each_member's_sign": {"agree": 3, "disagree": 0}, "on_each_pair's_order": {"agree": 3, "disagree": 0}}, "PBEsol against r²SCAN+rVV10": {"on_each_member's_sign": {"agree": 3, "disagree": 0}, "on_each_pair's_order": {"agree": 3, "disagree": 0}, "mean_difference": -1.57, "mean_absolute_difference_as_percent_of_the_mean_size": 8.4, "mean_absolute_difference_in_changes_between_members_as_percent_of_their_mean_size": 6.7}, "LDA against r²SCAN+rVV10": {"on_each_member's_sign": {"agree": 3, "disagree": 0}, "on_each_pair's_order": {"agree": 3, "disagree": 0}, "mean_difference": 2.2, "mean_absolute_difference_as_percent_of_the_mean_size": 11.8, "mean_absolute_difference_in_changes_between_members_as_percent_of_their_mean_size": 33.3}}}, {"quantity": "the permittivity between fields of ±1 MV/cm normal to the film", "methods_and_checks": ["DFT in VASP at 0 K, in small ordered cells, from structures that the learned potential PET-MAD proposed. Each functional has its own relaxations. Of the checks against measurements that bear on such cells, r²SCAN+rVV10 passed none and missed 1, as the members' records say."], "members": [{"member": "0%", "r²SCAN+rVV10": 27.8, "PBEsol": 29.6, "LDA": 27.4}, {"member": "50%", "r²SCAN+rVV10": 27.6, "PBEsol": 29.4, "LDA": 27.3}, {"member": "100%", "r²SCAN+rVV10": 27.2, "PBEsol": 29.1, "LDA": 27.1}], "agreement": {"margin": 0.8, "all methods": {"on_each_member's_sign": {"agree": 3, "disagree": 0}, "on_each_pair's_order": {"agree": 0, "disagree": 0, "too_close_to_tell": 3}}, "PBEsol against r²SCAN+rVV10": {"on_each_member's_sign": {"agree": 3, "disagree": 0}, "on_each_pair's_order": {"agree": 0, "disagree": 0, "too_close_to_tell": 3}, "mean_difference": 1.83, "mean_absolute_difference_as_percent_of_the_mean_size": 6.7, "mean_absolute_difference_in_changes_between_members_as_percent_of_their_mean_size": null}, "LDA against r²SCAN+rVV10": {"on_each_member's_sign": {"agree": 3, "disagree": 0}, "on_each_pair's_order": {"agree": 0, "disagree": 0, "too_close_to_tell": 3}, "mean_difference": -0.267, "mean_absolute_difference_as_percent_of_the_mean_size": 1.0, "mean_absolute_difference_in_changes_between_members_as_percent_of_their_mean_size": null}}}, {"quantity": "the gap, in eV", "methods_and_checks": ["DFT in VASP at 0 K, in small ordered cells, from structures that the learned potential PET-MAD proposed. Each functional has its own relaxations, but for the hybrids and any G₀W₀, which are on the r²SCAN+rVV10 structures. Of the checks against measurements that bear on such cells, HSE06 passed 1 and missed none, as the members' records say."], "members": [{"member": "0%", "r²SCAN+rVV10": 2.55, "PBEsol": 2.14, "LDA": 2.11, "HSE06": 3.69, "dielectric-dependent hybrid": 3.5}, {"member": "50%", "r²SCAN+rVV10": 2.49, "PBEsol": 2.09, "LDA": 2.07, "HSE06": 3.64, "dielectric-dependent hybrid": 3.43}, {"member": "100%", "r²SCAN+rVV10": 2.43, "PBEsol": 2.04, "LDA": 2.02, "HSE06": 3.58, "dielectric-dependent hybrid": 3.38, "G₀W₀": 3.78}], "agreement": {"margin": 0.02, "all methods": {"on_each_member's_sign": {"agree": 3, "disagree": 0}, "on_each_pair's_order": {"agree": 3, "disagree": 0}}, "PBEsol against r²SCAN+rVV10": {"on_each_member's_sign": {"agree": 3, "disagree": 0}, "on_each_pair's_order": {"agree": 3, "disagree": 0}, "mean_difference": -0.4, "mean_absolute_difference_as_percent_of_the_mean_size": 16.1, "mean_absolute_difference_in_changes_between_members_as_percent_of_their_mean_size": 16.7}, "LDA against r²SCAN+rVV10": {"on_each_member's_sign": {"agree": 3, "disagree": 0}, "on_each_pair's_order": {"agree": 3, "disagree": 0}, "mean_difference": -0.423, "mean_absolute_difference_as_percent_of_the_mean_size": 17.0, "mean_absolute_difference_in_changes_between_members_as_percent_of_their_mean_size": 25.0}, "HSE06 against r²SCAN+rVV10": {"on_each_member's_sign": {"agree": 3, "disagree": 0}, "on_each_pair's_order": {"agree": 3, "disagree": 0}, "mean_difference": 1.15, "mean_absolute_difference_as_percent_of_the_mean_size": 46.1, "mean_absolute_difference_in_changes_between_members_as_percent_of_their_mean_size": 8.3}, "dielectric-dependent hybrid against r²SCAN+rVV10": {"on_each_member's_sign": {"agree": 3, "disagree": 0}, "on_each_pair's_order": {"agree": 3, "disagree": 0}, "mean_difference": 0.947, "mean_absolute_difference_as_percent_of_the_mean_size": 38.0, "mean_absolute_difference_in_changes_between_members_as_percent_of_their_mean_size": 8.3}}}]}